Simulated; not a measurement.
{"formula": "RbAsTe2", "space_group": "P1", "property": "orbital make-up of the electronic states", "method": {"name": "r²SCAN+rVV10, with Löwdin's projections of the states", "program": "our DFT code", "known_error": "In our tests on 61 crystals, our DFT code and VASP agreed within 0.05 eV on a centre and 1 point on a share nine times in ten, but another choice of orbitals often changes a share by 10 to 60% of itself, and typically moves a centre by 0.1 eV, or by 0.3 for an early metal's d and 0.7 for a metal's p."}, "notes": ["Our DFT code projects the states on free atoms' orbitals, made orthogonal by Löwdin's method, and our own script averages over energy, so counts and shares are approximate.", "A shell's centre is the mean energy of the middle 80% of its filled states, over all its element's atoms, and its marks are the means around their 10% and 90% points. Its count includes its share of the bonds, so a formally empty shell has one too.", "Energies are from the valence-band top, and states are counted down to −17 eV. A shell may have gaps between its marks, so its centre is a mean and needn't be a level. Weight in a distant band can pull a mark far out, and the centre too.", "The shares of the highest filled and the lowest empty state are means over any states that are degenerate with them. Those within 0.3 eV can differ, since a flatter band nearby can outweigh that state.", "The rest of the states lies in shells that aren't named, such as most elements' outer s, or in no orbital, as between the atoms. Most metals' empty p shells aren't projected on, so their neighbours' counts and shares take in part of that weight.", "These states are calculated without spin–orbit coupling, which would split Rb 4p and Te 5p.", "The remaining notes are on the crystal's structure and ground state.", "Without spin–orbit coupling, a narrow gap in r²SCAN+rVV10 of a compound of Sb, Te, Hg or Tl can be too wide as well as too narrow."], "caution": "The crystal's structure or ground state is in some doubt; see the notes after the results.", "structure": {"cell": {"a": 5.602, "b": 5.679, "c": 9.826, "alpha": 88.96, "beta": 72.77, "gamma": 90.28}, "sites": [["Rb", "1a", 0, 0, 0], ["Rb", "1a", 0.2231, 0.4802, 0.6339], ["As", "1a", 0.3564, 0.4863, 0.2373], ["As", "1a", 0.8676, 0.979, 0.3967], ["Te", "1a", 0.3683, 0.9434, 0.3152], ["Te", "1a", 0.5041, 0.5156, 0.9645], ["Te", "1a", 0.7187, 0.9641, 0.6696], ["Te", "1a", 0.8559, 0.4398, 0.3194]], "relaxed_in": "r²SCAN+rVV10", "starting_structure": "a calculated one from the Alexandria database"}, "values": {"filled_shells": {"Rb 4p": {"electrons_per_atom": 6.0, "centre_eV": -11.64, "lower_mark_eV": -11.8, "upper_mark_eV": -11.5}, "As 4s": {"electrons_per_atom": 1.8, "centre_eV": -11.03, "lower_mark_eV": -13.7, "upper_mark_eV": -4.2}, "As 4p": {"electrons_per_atom": 3.2, "centre_eV": -4.1, "lower_mark_eV": -9.5, "upper_mark_eV": -1.6}, "Te 5s": {"electrons_per_atom": 1.9, "centre_eV": -10.62, "lower_mark_eV": -13.1, "upper_mark_eV": -6.8}, "Te 5p": {"electrons_per_atom": 4.4, "centre_eV": -2.09, "lower_mark_eV": -5.5, "upper_mark_eV": -0.6}}, "shares_within_0.3_eV_of_the_valence_band_top_percent": {"Te 5p": 76, "As 4p": 13, "As 4s": 7, "Te 5s": 1, "the rest": 3}, "shares_within_0.3_eV_of_the_conduction_band_bottom_percent": {"As 4p": 48, "Te 5p": 34, "Te 5s": 6, "As 4s": 4, "the rest": 7}, "shares_of_the_highest_filled_state_percent": {"Te 5p": 65, "As 4p": 21, "As 4s": 10, "Te 5s": 2, "the rest": 3}, "shares_of_the_lowest_empty_state_percent": {"As 4p": 48, "Te 5p": 35, "Te 5s": 6, "As 4s": 4, "the rest": 7}}, "ground_state": {"method": "r²SCAN+rVV10", "program": "our DFT code", "energy_above_hull_meV_per_atom": 66, "magnetic_order": "none"}, "notes_on_the_results": {"notes": ["The highest energy at which Rb 4p holds most of the states is −11.55 eV, and the next band begins 0.10 eV above that.", "The remaining notes are on the crystal's structure and ground state.", "The crystal's relaxation moved far from the starting structure."]}, "run_times": {"this_property": ["Our DFT code, r²SCAN+rVV10 single point with density of states (8 atoms, 90 k-points, 660-point k-mesh for the density of states): 39 s on 16 vCPUs (AMD EPYC)."]}}